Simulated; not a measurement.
{"formula": "CdO", "space_group": "P6_3mc", "property": "Bader charges", "method": {"name": "r²SCAN, with Bader's analysis of the density", "program": "our DFT code", "known_error": "In our tests on over 100 crystals, our DFT code's and VASP's mean charges of an element differed by 0.01 e in the median, and by about 0.3 e at most, in perchlorates, where our DFT code's match a calculation with all the electrons."}, "notes": ["A Bader charge is not an oxidation state: in a salt it's usually smaller, and in an alloy it also counts how the atoms share the space.", "Our own script averages the atoms' charges, and gives any maximum of the density on a bond between two like atoms of a non-metal or metalloid to those atoms.", "The remaining notes are on the crystal's structure and ground state.", "The gap of an oxide of Zn, Cd, In or tetravalent Sn in r²SCAN is often half the real one."], "caution": "The crystal's structure or ground state is in some doubt; see the notes after the results.", "structure": {"cell": {"a": 3.651, "c": 5.63}, "sites": [["Cd", "2b", "1/3", "2/3", 0], ["O", "2b", "1/3", "2/3", 0.3943]], "relaxed_in": "r²SCAN", "starting_structure": "a calculated one from the Alexandria database"}, "values": {"mean_charges_e": {"Cd": 1.21, "O": -1.21}, "mean_basin_volumes_Å3": {"Cd": 17.6, "O": 14.9}}, "ground_state": {"method": "r²SCAN", "program": "our DFT code", "energy_above_hull_meV_per_atom": 78, "magnetic_order": "none"}, "notes_on_the_results": {"notes": ["The remaining notes are on the crystal's structure and ground state.", "Started from a learned potential's guess instead, DFT relaxes the crystal into another form, with space group P6_3/mmc and 15.32 Å³ per atom, which is 30 meV per atom lower.", "The crystal lies 78 meV per atom above another structure of this formula, a measured one (COD 9006671) in space group Fm-3m."]}, "run_times": {"this_property": ["Our DFT code, r²SCAN single point with Bader charges (4 atoms, 700 k-points): 7 s on 4 vCPUs (Intel Xeon)."]}}